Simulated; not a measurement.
{"formula": "WCl4", "space_group": "C2/m", "property": "relaxed structure and ground state", "method": {"name": "r²SCAN+D3", "program": "dft", "in_general": "The crystal is relaxed with density functional theory in a plane-wave PAW code, using r²SCAN+D3, with spin. That is r²SCAN, a meta-GGA functional, with the D3(BJ) correction for dispersion forces. DFT starts from a learned potential's guess (PET-MAD or PET-OMat) where that lies near the starting structure, and from the starting structure too where the guess goes far. A few collinear magnetic orders are tried wherever a moment survives, and the relaxation keeps the starting symmetry unless such an order lowers it. All this is at 0 K, for perfectly ordered crystals, without zero-point energy, spin–orbit coupling or a Hubbard U. D3 adds an attraction between pairs of atoms, whose strength goes by their elements and their numbers of neighbours. It is used with Becke–Johnson damping and without its three-body term. D4 has one, but its pair terms differ too, since they depend on charges and have other fitted numbers. In the binding between layers, chains or molecules, that difference outweighed the triples in about half of 38 crystals that we compared. For some elements the pairs' strength can change abruptly with the number of neighbours, which put steps of up to 75 meV per atom in the energies of their measured crystals as we scaled the cells. Such steps turned up with Cr, Mn, Fe, Co, Ni, Ge, Mo, Tc, Ru, Pd, In, Sn, W, Re, Tl and Pb, though seldom with some of them."}, "notes": ["The dispersion term of r²SCAN+D3 can change abruptly with an atom's number of neighbours. As we scaled measured crystals' cells, this put steps of up to 8 meV per atom in the energies of some with W. We didn't check this crystal or its elements' references for such a step. One could make its cell and energy wrong."], "structure": {"cell": {"a": 11.818, "b": 6.441, "c": 8.123, "beta": 131.17}, "sites": [["W", "4g", 0, 0.2039, 0], ["Cl", "4i", 0.219, 0, 0.1853], ["Cl", "4i", 0.3174, 0, 0.8452], ["Cl", "8j", 0.0264, 0.2383, 0.3045]], "relaxed_in": "r²SCAN+D3", "starting_structure": "a calculated one from the Materials Project", "before_relaxation": {"space_group": "C2/m", "cell": {"a": 12.186, "b": 6.467, "c": 8.289, "beta": 130.82}, "sites": [["W", "4g", 0, 0.2036, 0], ["Cl", "4i", 0.212, 0, 0.1833], ["Cl", "4i", 0.3233, 0, 0.8472], ["Cl", "8j", 0.0216, 0.2383, 0.295]]}}, "values": {"volume_Å3_per_atom": 23.27, "density_g_per_cm3": 4.65, "formation_energy_eV_per_atom": -1.093, "band_gap_eV": 0.39, "least_direct_gap_eV": 0.49, "magnetic_order": "none"}, "notes_on_the_results": {"notes": ["Relaxed WCl₄: space group C2/m, 10 atoms in the primitive cell, 23.27 Å³ per atom, 4.65 g/cm³", "Neighbours: W has 6 Cl (2 at 2.29, 2 at 2.36 and 2 at 2.51 Å) and 1 W at 2.63 Å [WCl₆ octahedron, angles 81 to 112°]. Cl1 has 2 W at 2.36 Å (68° apart). Cl2 has 2 W at 2.51 Å (99° apart). Cl3 has 1 W at 2.29 Å.", "The strongest bonds, judged by their lengths, form chains, and the shortest contact between those is Cl–Cl at 3.51 Å.", "Formation energy: −1.093 eV per atom, from bcc W (space group Im-3m) and Cl₂ molecules.", "Magnetism: no moments. No lower state came from starting with parallel or opposed spins.", "Band gap (r²SCAN+D3): 0.39 eV, indirect, from a point near k = (1, 0.23, 0) to the zone-boundary point k = (1, 0, −0.5). The least direct gap is 0.49 eV, at a point near k = (0, 0.72, 0). Here k is in the reciprocal axes of the conventional cell."]}, "run_times": {"this_calculation": ["r²SCAN+D3 single point, 4 runs (10 atoms): from 8 s (60 k-points, light settings) to 21 s (45 k-points, spin-polarised) on 4 vCPUs (AMD EPYC), summing to 63 s.", "r²SCAN+D3 relaxation, 2 runs (10 atoms): 8 s (180 k-points, 2 steps) and 24 s (100 k-points, 7 steps) on 16 vCPUs.", "r²SCAN+D3 single point with band energies (10 atoms, 100 k-points, bands at 196 k-points): 8 s on 16 vCPUs (AMD EPYC).", "r²SCAN+D3 single point with band energies, 2 runs (10 atoms, 100 k-points): 9 s (bands at 45 k-points) and 9 s (bands at 15 k-points) on 4 vCPUs (AMD EPYC).", "s-dftd3, D3 dispersion energies at several volumes (10 atoms): 1 s on 4 vCPUs (AMD EPYC).", "Together these used 16 vCPU-minutes."]}}